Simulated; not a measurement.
{"formula": "Y6SnS5", "space_group": "C2/m", "property": "relaxed structure and formation energy", "method": {"name": "r²SCAN", "program": "dft", "known_error": "On compounds other than oxides and halides in our tests, it missed measured formation enthalpies by 0.06 eV per atom and volumes by 1.6% on average. Its competing phases and elements may have used any of our builds. Put on one zero, their energies agreed within 0.13 meV per atom in nine of ten, but about one magnetic run in fifty ended in another state."}, "notes": ["A learned potential took the relaxation's first steps, and DFT finished it. No distortion of lower symmetry was looked for, except any that an order of spins or orbitals brings, so the crystal may be unstable against one.", "The values with spin–orbit coupling rest on a further run, with no atom moved. All the others leave it out.", "The hull is built from a list of measured and predicted phases of these elements, in the same method. Most of those were relaxed by a learned potential and then loosely by DFT, which in a few left the potential's cell as it was.", "In our tests the cohesive energies of 22 transition metals missed by 0.4 eV per atom on average, and a compound carries its elements' errors in proportion.", "The states at the Fermi level are averaged over about 0.1 eV.", "A label such as Y1 counts that element's sites, in the structure's order.", "The formation energy is relative to hcp Y (ferromagnetic in r²SCAN, unlike the real metal; the moments lower that metal by about 40 meV per Y atom), grey Sn and orthorhombic S₈.", "Our list of phases has no other structure of this formula, so none was compared."], "values": {"formation_energy_eV_per_atom": -2.009, "energy_above_hull_meV_per_atom": 41, "cohesive_energy_eV_per_atom": 5.57, "band_gap_eV": 0.0, "states_at_fermi_level_per_eV_per_atom": 0.36, "unenhanced_sommerfeld_coefficient_mJ_per_K2_per_mol_of_atoms": 0.84, "density_g_per_cm3": 4.96, "volume_Å3_per_atom": 22.67, "magnetic_order": "none", "formation_energy_with_spin_orbit_eV_per_atom": -2.01, "band_gap_with_spin_orbit_eV": 0.0, "states_at_fermi_level_with_spin_orbit_per_eV_per_atom": 0.36, "dimensions_of_bonding": 3, "is_polar": false, "nearest_neighbours_Å": {"Y–S": 2.73, "Y–Sn": 2.93}, "neighbours": {"Y1": "5 S (1 at 2.73, 2 at 2.80 and 2 at 2.83 Å) and 1 Sn at 2.93 Å", "Y2": "5 S (1 at 2.76, 1 at 2.82 and 3 at 2.83 Å) and 1 Sn at 2.93 Å", "Sn": "6 Y at 2.93 Å [octahedron]", "S1": "6 Y (2 at 2.73 and 4 at 2.82 Å)", "S2": "6 Y at 2.83 Å", "S3": "6 Y (2 at 2.76, 2 at 2.80 and 2 at 2.83 Å)"}, "shortest_distances_of_other_pairs_Å": {"Y–Y": 3.85}, "lowest_mixture_of_other_formulas": [{"formula": "Y7S8", "space_group": "Fm-3m", "share_of_atoms": 0.417, "formation_energy_eV_per_atom": -2.345, "structure_is_by_analogy": true}, {"formula": "YS", "space_group": "Fm-3m", "share_of_atoms": 0.333, "formation_energy_eV_per_atom": -2.264, "structure_is_from": "the Materials Project"}, {"formula": "Y5Sn3S", "space_group": "P6_3/mcm", "share_of_atoms": 0.25, "formation_energy_eV_per_atom": -1.273, "structure_is_by_analogy": true}], "energy_above_that_mixture_meV_per_atom": 41}, "structure": {"cell": {"a": 6.935, "b": 12.001, "c": 6.934, "beta": 109.5}, "sites": [["Y", "4i", 0.2589, 0, 0.7418], ["Y", "8j", 0.2408, 0.328, 0.7408], ["Sn", "2a", 0, 0, 0], ["S", "2d", 0, 0.5, 0.5], ["S", "4g", 0, 0.3327, 0], ["S", "4h", 0, 0.1632, 0.5]], "relaxed_in": "r²SCAN", "before_relaxation": {"source": "a calculated one from the Alexandria database", "space_group": "C2/m", "cell": {"a": 6.939, "b": 12.014, "c": 6.963, "beta": 109.44}, "sites": [["Y", "4i", 0.2603, 0, 0.7419], ["Y", "8j", 0.2403, 0.327, 0.7396], ["Sn", "2a", 0, 0, 0], ["S", "2d", 0, 0.5, 0.5], ["S", "4g", 0, 0.3322, 0], ["S", "4h", 0, 0.1622, 0.5]]}}, "notes_on_the_results": {"notes": ["Through its 5 S, each Y shares edges with 8 Y, and corners with 9 Y (Y–S–Y 94 to 180°). That count leaves out Sn.", "The relaxed crystal is itself among the listed phases, one from Alexandria.", "No lower state came from starting with parallel spins."]}, "run_times": {"relaxation_and_ground_state": ["The learned potential PET-MAD, first guess at the structure, which DFT may not use (12 atoms): 12 s on 4 vCPUs (Intel Xeon).", "r²SCAN single point, 2 runs (12 atoms): 17 s (5×5×5 k-mesh, light settings) and 26 s (32 k-points, spin-polarised) on 4 vCPUs (Intel Xeon).", "r²SCAN single point, 3 runs (12 atoms): from 9 s to 13 s (both of those: 5×5×5 k-mesh, spin-polarised, light settings) on 16 vCPUs, summing to 31 s.", "r²SCAN relaxation (12 atoms, 160 k-points, 5 steps): 9 s on 16 vCPUs (AMD EPYC).", "r²SCAN single point with band energies (12 atoms, 192 k-points, bands at 244 k-points): 13 s on 16 vCPUs (AMD EPYC).", "r²SCAN single point with density of states (12 atoms, 84 k-points, 672-point k-mesh for the density of states): 7 s on 16 vCPUs (AMD EPYC).", "r²SCAN+SOC single point with density of states (12 atoms, 84 k-points, 672-point k-mesh for the density of states): 40 s on 16 vCPUs (AMD EPYC).", "Together these used 30 vCPU-minutes."]}}